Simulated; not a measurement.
{"formula": "Gd2SCl4", "space_group": "C2/c", "property": "band gap", "method": {"name": "HSE06, without phonons or spin–orbit coupling", "program": "dft"}, "notes": ["HSE06's band edges were sought on its k-mesh, at points where the ground state's bands lie at or near their edges, and where its own levels pointed to a narrower gap. So a place that symmetry doesn't fix is usually taken from those bands, and is only rough.", "HSE06 with spin–orbit coupling isn't set up here for magnets.", "Coordinates of k are in the reciprocal axes of the conventional cell.", "The remaining notes are on the crystal's structure and ground state.", "r²SCAN can choose the wrong magnetic order, or give one to a crystal that really has none."], "caution": "The crystal's structure or ground state is in some doubt; see the notes after the results.", "values": {"band_gap_eV": 4.67, "gap_type": "indirect, but nearly direct", "valence_top_at": "near k = (0, 0.39, 0)", "conduction_bottom_at": "zone-boundary point k = (1, 0, 0)", "least_direct_gap_eV": 4.68, "least_direct_gap_at": "zone-boundary point k = (1, 0, 0)", "band_gap_with_spin_orbit_eV": null}, "structure": {"cell": {"a": 15.255, "b": 6.374, "c": 6.949, "beta": 98.03}, "sites": [["Gd", "8f", 0.1076, 0.2055, 0.0777], ["S", "4e", 0, 0.9358, 0.25], ["Cl", "8f", 0.0899, 0.3992, 0.4222], ["Cl", "8f", 0.2191, 0.0809, 0.8192]], "relaxed_in": "r²SCAN", "starting_structure": "a calculated one from the Materials Project"}, "ground_state": {"method": "r²SCAN", "program": "dft", "energy_above_hull_meV_per_atom": 2, "band_gap_eV": 3.06, "magnetic_order": "antiferromagnetic", "kind_of_order_is_decided_in_this_method": false}, "notes_on_the_results": {"notes": ["The remaining notes are on the crystal's structure and ground state.", "Learned potentials relaxed some other structures of this formula and put them higher, and DFT didn't calculate them, so one may still be lower.", "The magnetic order is undecided, since the lowest states are too close to rank with confidence."], "on_the_method": {"known_error": "In our tests on crystals other than halides to which it gave 4 to 6 eV, HSE06 missed 14 measured band gaps by 0.4 eV on average, nearly always too narrow, and 28 edges of absorption by as much, either way."}}, "run_times": {"this_property": ["HSE06 single point with band energies (14 atoms, 18 k-points, bands at 6 k-points, spin-polarised): 87 s on 16 vCPUs (AMD EPYC)."]}}